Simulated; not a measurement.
{"formula": "Ba3MgMo2O9", "space_group": "C2", "property": "lattice thermal conductivity", "of": {"temperature_K": 600}, "method": {"name": "the phonons' Boltzmann equation with three-phonon, four-phonon and isotope scattering but none by spins, and wave-like tunnelling between branches, on forces from r²SCAN+U", "program": "The DFT code, phono3py 4.13 and FourPhonon 1.3, with our own scripts for the force constants", "known_error": "Our test against measurement left out runs that failed such a check."}, "notes": ["The crystal is taken as perfectly ordered, and any mixing of its elements on one kind of site, as in a solid solution, would usually lower the conductivity, and greatly if their masses differ widely.", "The forces are those of the antiferromagnetic state that was calculated, at 0 K. Heat that the spins carry is left out, and so is their scattering of phonons. That scattering would lower the lattice's part, above all where the spins are disordered. In our test at 300 K, MnF₂, MnO and MnTe, and NiO and Fe₂O₃ with a U, came out at 0.7 to 1.4 times their measured conductivities, but Cr₂O₃ at 3.4 times.", "An element's sites are numbered in the order in which the structure lists them.", "Wavevectors q are in the reciprocal axes of the conventional cell.", "The remaining notes are on the crystal's structure and ground state.", "The gap in r²SCAN+U may be too narrow, but a U on Mo or W can also open a gap in a crystal that is really a metal.", "r²SCAN+U can choose the wrong magnetic order, or give one to a crystal that really has none.", "A U can give moments to a compound with one d electron that really has none, as it does the metal SrVO₃, and VO₂, whose ions really pair.", "With a U, an order of the d orbitals can distort a crystal far more than it really does."], "caution": "Some of these results are doubtful; see the notes after them.", "values": {"conductivity_W_per_m_K": null}, "structure": {"cell": {"a": 10.031, "b": 5.716, "c": 7.052, "beta": 90.93}, "sites": [["Ba", "2a", 0, 0, 0], ["Ba", "4c", 0.1665, 0.4946, 0.3361], ["Mg", "2b", 0, 0.9993, 0.5], ["Mo", "4c", 0.1658, 0.4945, 0.8248], ["O", "2a", 0, 0.4987, 0], ["O", "4c", 0.0862, 0.2519, 0.6735], ["O", "4c", 0.0877, 0.736, 0.681], ["O", "4c", 0.1726, 0.9913, 0.3285], ["O", "4c", 0.247, 0.2735, 0.0012]], "relaxed_in": "r²SCAN+U (U = 2.7 eV on Mo)", "starting_structure": "a calculated one from the Alexandria database"}, "ground_state": {"method": "r²SCAN+U", "program": "dft", "energy_above_hull_meV_per_atom": 12, "magnetic_order": "antiferromagnetic"}, "notes_on_the_results": {"notes": ["Those differ slightly, which adds to the error of any difference between the runs, and can by itself fail a check.", "The conductivity isn't settled, since the fitted force constants miss the cubic forces by 29.5%, where the limit is 25%. That is a failure of the fit, which in a magnet or a metal can come of the electrons changing their state as the atoms move.", "The solution itself came to 2.81 W/(m K), as a mean over directions. That and the figures below may be far off, and count as no values. The force constants were fitted to the forces in 68 randomly displaced supercells, with Born charges found by perturbation theory with PBEsol+U, on the crystal as relaxed in that, with a U of 4.38 eV on Mo.", "By direction, the solution came to 2.67 W/(m K) along a, 3.11 along b and 2.64 along c, and its principal values are 2.47, 2.85 and 3.11. The lowest lies 42° from c.", "The heat capacity is 2.90 MJ/(m³ K). In displacements as large as classical thermal motion's, the cubic forces are 24% of the harmonic ones. The strongest bonds set that figure, which says little of a loosely held atom. Over all the modes, most of which carry little heat, the phonons' widths are on average 4.2% of their frequencies. Four-phonon collisions make 6% of the scattering of those that carry the heat.", "Half of the heat is carried by phonons below 62 cm⁻¹, and nine tenths below 216, in a spectrum that reaches 777. Half is carried by free paths of over 23 nm, in modes that hold 0.46% of the heat capacity. Half is carried by phonons that are faster than 3.1 km/s, and half by those that live longer than 5.9 ps. These medians follow whichever modes still carry the heat, so more scattering can raise them.", "By frequency, in steps of 50 cm⁻¹ from zero, the shares of the heat are 36, 42, 4, 7, 4, 2 and 2%, with 4% above 350. By branch, counted from the lowest at each wavevector, the first 6 carry 20, 28, 27, 2, 1 and 1%, and the other 39 together 21%.", "These are the 8 modes with the largest shares of the heat on this mesh of 490 wavevectors, each with its number of equivalent wavevectors, its frequency, speed and lifetime, and their joint share: branch 3 at q = (0, 0, 1/7), ×2, 42 cm⁻¹, 6.0 km/s, 18 ps, 4.1%; branch 3 at q = (1/5, 0, 0), ×2, 40 cm⁻¹, 5.8 km/s, 19 ps, 4.1%; branch 3 at q = (0, 1/7, 0), ×2, 51 cm⁻¹, 5.7 km/s, 13 ps, 3.5%; branch 3 at q = (1/5, 1/7, 0), ×4, 64 cm⁻¹, 5.4 km/s, 8.9 ps, 3.3%; branch 2 at q = (0, 1/7, 0), ×2, 32 cm⁻¹, 3.7 km/s, 28 ps, 3.2%; branch 3 at q = (0, 1/7, 1/7), ×4, 64 cm⁻¹, 5.4 km/s, 7.7 ps, 2.8%; branch 2 at q = (0, 1/7, 1/7), ×4, 38 cm⁻¹, 3.4 km/s, 15 ps, 2.3%; branch 2 at q = (1/5, 1/7, 0), ×4, 37 cm⁻¹, 3.3 km/s, 13 ps, 1.8%. The modes nearest Γ also stand for the longer waves that the mesh misses, so their shares, and those of the lowest frequencies, depend on the mesh.", "It would be 5% higher without four-phonon scattering, the same with one isotope of each element, and the same by relaxation times. Tunnelling between modes gives 21% of it, or 0.60 W/(m K), which is left out of the shares of the heat above. Our own correction for the longest sound waves, which phono3py's mesh samples poorly, gives 13% of the conductivity. In grains of 100 nm, whose walls scatter every phonon, it is 2.28 W/(m K), or 81% as much. That includes 0.60 W/(m K) of tunnelling, which was calculated again with the walls' scattering added to the modes' widths. Of the heat in those grains, tunnelling aside, half is carried below 68 cm⁻¹ and nine tenths below 247, and the lowest three branches carry 68%. With tunnelling, the conductivity within such a grain is 2.17 W/(m K) along a, 2.51 along b and 2.15 along c. Tunnelling isn't calculated again for the mean values without four-phonon scattering and with one isotope of each element, but is held at 0.60 W/(m K).", "By the fitted force constants, the lowest optical mode at Γ is 104 cm⁻¹, moving the atoms mostly along c, with 96% of its kinetic energy on Ba (70% on Ba1 and 25% on Ba2); and the lowest mode of the waves that double the cell, at q = (0, 0, 1/2), is 64 cm⁻¹, moving the atoms mostly along a, with 64% of its kinetic energy on Ba (38% on Ba1 and 26% on Ba2), 24% on Mo and 12% on O. A mode can be low because its atoms are heavy, so these shares needn't show which atom is held most loosely.", "At 600 K its phonons are strongly damped. Heat then also shifts their frequencies, which is left out, and can change the value by a third or more.", "A separate calculation of its harmonic spectrum, by frozen waves, found no imaginary mode at its own wavevectors.", "The remaining notes are on the crystal's structure and ground state.", "The crystal's relaxation began in space group P-3m1 with 15 atoms in the primitive cell, and didn't keep that symmetry."]}, "run_times": {"this_property": ["Drawing of randomly displaced supercells: 3 s on 4 vCPUs (AMD EPYC).", "r²SCAN+U single point, 71 runs (spin-polarised): from 48 s (90 atoms, 6 k-points) to 11 min (150 atoms, 12 k-points) on 16 vCPUs (AMD EPYC), summing to 3.3 h.", "r²SCAN+U single point, 3 runs (150 atoms, spin-polarised): from 11 min (4 k-points) to 50 min (6 k-points) on 16 vCPUs (AMD EPYC), summing to 84 min.", "PBEsol+U single point, 2 runs (30 atoms, 24 k-points, spin-polarised): 26 to 28 s each on 4 vCPUs (AMD EPYC).", "PBEsol+U single point (30 atoms, 128 k-points, spin-polarised): 42 s on 16 vCPUs (AMD EPYC).", "PBEsol+U search for the lowest filling of the orbitals (30 atoms, 8 k-points, spin-polarised, light settings): 2.2 min on 4 vCPUs (AMD EPYC).", "PBEsol+U relaxation, 2 runs (30 atoms, spin-polarised): 34 s (96 k-points, 2 steps) and 44 s (48 k-points, 10 steps) on 16 vCPUs (AMD EPYC).", "PBEsol+U single point with band energies, 3 runs (30 atoms, 96 k-points, spin-polarised): from 38 s (bands at 30 k-points) to 71 s (bands at 118 k-points) on 16 vCPUs (AMD EPYC), summing to 2.5 min.", "PBEsol+U DFPT permittivity and Born charges with their ground state (30 atoms, 96 k-points, further k-points of its own for the field's response, spin-polarised): 3.6 min on 16 vCPUs (AMD EPYC).", "phono3py and FourPhonon, phonon Boltzmann transport with three-phonon scattering and randomly sampled four-phonon processes, after a fit of force constants to given forces (15 atoms, 490 three-phonon q-points): 8.9 min on 16 vCPUs (AMD EPYC).", "Together these used 79 vCPU-hours."]}}